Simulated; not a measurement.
{"formula": "Na3Dy2BiTe6", "space_group": "C2/m", "property": "relaxed structure and formation energy", "method": {"name": "r²SCAN+rVV10", "program": "Our DFT code, and our DFT code for spin–orbit coupling"}, "notes": ["A learned potential took the relaxation's first steps, and DFT finished it. No distortion of lower symmetry was looked for, except any that an order of spins or orbitals brings, so the crystal may be unstable against one.", "The values with spin–orbit coupling rest on a further run, with no atom moved. All the others leave it out. In our tests on four compounds of Pb, formation energies lay 0.12 eV per atom below measured enthalpies on average without the coupling, and 0.03 below with it.", "The hull is built from a list of measured and predicted phases of these elements, in the same method. Most of those were relaxed by a learned potential and then loosely by DFT, which in a few left the potential's cell as it was.", "A label such as Na1 counts that element's sites, in the structure's order.", "Our list of phases has no other structure of this formula, so none was compared.", "Dy is calculated as trivalent, with its 4f electrons held in the core, so their moment and levels are left out. Its PAW file is pslibrary's, regenerated with an added f projector that was set by agreement with VASP.", "Without spin–orbit coupling, the gap in r²SCAN+rVV10 of a compound of Pb, Bi or Po can be far wider than the real one, as it is in PbTe and Bi₂Te₃.", "With spin–orbit coupling a gap in r²SCAN+rVV10 is usually too narrow, so it needn't be nearer the real one than the gap without."], "values": {"formation_energy_eV_per_atom": -1.252, "energy_above_hull_meV_per_atom": 5, "band_gap_eV": 2.15, "gap_is_direct": false, "least_direct_gap_eV": 2.33, "density_g_per_cm3": 6.02, "volume_Å3_per_atom": 31.44, "magnetic_order_without_4f_moments": "none", "formation_energy_with_spin_orbit_eV_per_atom": -1.223, "band_gap_with_spin_orbit_eV": 1.47, "least_direct_gap_with_spin_orbit_eV": 1.5, "dimensions_of_bonding": 3, "is_polar": false, "nearest_neighbours_Å": {"Dy–Te": 3.08, "Bi–Te": 3.12, "Na–Te": 3.19}, "neighbours": {"Na1": "6 Te (2 at 3.19 and 4 at 3.23 Å) [NaTe₆ octahedron, angles 86 to 94°]", "Na2": "6 Te (2 at 3.20 and 4 at 3.23 Å) [NaTe₆ octahedron, angles 86 to 96°]", "Dy": "6 Te (4 at 3.08 and 2 at 3.09 Å) [DyTe₆ octahedron]", "Bi": "6 Te (2 at 3.12 and 4 at 3.13 Å) [BiTe₆ octahedron]", "Te1": "2 Dy at 3.08 Å, 1 Bi at 3.12 Å and 3 Na (1 at 3.19 and 2 at 3.20 Å)", "Te2": "2 Dy at 3.08 and 3.09 Å, 1 Bi at 3.13 Å and 3 Na at 3.23 Å"}, "lowest_mixture_of_other_formulas": [{"formula": "NaDyTe2", "space_group": "R-3m", "share_of_atoms": 0.667, "formation_energy_eV_per_atom": -1.564, "structure_is_by_analogy": true}, {"formula": "NaBiTe2", "space_group": "R-3m", "share_of_atoms": 0.333, "formation_energy_eV_per_atom": -0.643, "structure_is_from": "the Materials Project"}], "energy_above_that_mixture_meV_per_atom": 5}, "structure": {"cell": {"a": 7.657, "b": 13.26, "c": 7.856, "beta": 108.94}, "sites": [["Na", "2a", 0, 0, 0], ["Na", "4g", 0, 0.338, 0], ["Dy", "4h", 0, 0.1674, 0.5], ["Bi", "2d", 0, 0.5, 0.5], ["Te", "4i", 0.2403, 0, 0.735], ["Te", "8j", 0.2479, 0.3313, 0.737]], "relaxed_in": "r²SCAN+rVV10", "before_relaxation": {"source": "a calculated one from the Alexandria database", "space_group": "C2/m", "cell": {"a": 7.731, "b": 13.394, "c": 8.001, "beta": 108.8}, "sites": [["Na", "2a", 0, 0, 0], ["Na", "4g", 0, 0.3387, 0], ["Dy", "4h", 0, 0.1675, 0.5], ["Bi", "2d", 0, 0.5, 0.5], ["Te", "4i", 0.2387, 0, 0.7316], ["Te", "8j", 0.2472, 0.3311, 0.7337]]}}, "notes_on_the_results": {"notes": ["Through its 6 Te, each Na shares edges with 6 Na, 4 Dy and 2 Bi, and corners with 4 Dy and 2 Bi. Through its 6 Te, Dy shares edges with 6 Na, 3 Dy and 3 Bi, and corners with 6 Na. Through its 6 Te, Bi shares edges with 6 Na and 6 Dy, and corners with 6 Na.", "The formation energy is relative to bcc Na, hcp Dy (with weak ferromagnetic 5d moments in r²SCAN+rVV10; another order or stacking of that metal may lie slightly lower), rhombohedral Bi and trigonal Te.", "Formation energies here have false steps from one lanthanide to the next. The energy above the hull mostly cancels these steps. These calculations overstate the lanthanides' contraction. In our r²SCAN tests against measured cells, insulators' volumes were typically 2% too large with Pr or Nd and 1 to 2% too small with Dy to Tm, against 0.5% too large with Y, La or Lu.", "No moments survive from a start with parallel spins.", "The band gap is indirect, from a point near k = (0.09, 0, −0.13) to the zone-boundary point k = (0, 1, 0). The least direct gap lies at the zone-boundary point k = (0, 1, 0). Here k is in the reciprocal axes of the conventional cell.", "The earlier builds can't add it with PAW files that hold 4f electrons in the core. The two runs' gaps are 1.46 eV with the coupling and 2.14 eV without it, and the gap that is given adds that change to the ground state's own."], "on_the_method": {"known_error": "On compounds with a large volume per atom in our tests, it missed measured formation enthalpies by 0.06 eV per atom and volumes by 1.7% on average. Its competing phases and elements may have used any of our builds. Put on one zero, their energies agreed within 0.13 meV per atom in nine of ten, but about one magnetic run in fifty ended in another state."}}, "run_times": {"relaxation_and_ground_state": ["The learned potential PET-OMat, first guess at the structure, which DFT may not use (12 atoms): 7 s on 4 vCPUs (AMD EPYC).", "Our DFT code, r²SCAN+rVV10 single point (12 atoms, 3×3×3 k-mesh, spin-polarised): 40 s on 4 vCPUs (Intel Xeon).", "Our DFT code, r²SCAN+rVV10 single point (12 atoms, 96 k-points): 10 s on 16 vCPUs (Intel Xeon).", "Our DFT code, r²SCAN+rVV10 relaxation (12 atoms, 3×3×3 k-mesh, 5 steps): 9 s on 16 vCPUs (Intel Xeon).", "Our DFT code, r²SCAN+rVV10 single point with band energies, 2 runs (12 atoms, 3×3×3 k-mesh): 4 s (bands at 33 k-points) and 9 s (bands at 72 k-points) on 16 vCPUs.", "Our DFT code, r²SCAN+rVV10 single point with band energies (12 atoms, 3×3×3 k-mesh, bands at 15 k-points): 21 s on 4 vCPUs (Intel Xeon).", "Our DFT code, r²SCAN+rVV10 single point with band energies (12 atoms, 3×3×3 k-mesh, bands at 11 k-points): 51 s on 4 vCPUs (Intel Xeon).", "Our DFT code, r²SCAN+rVV10+SOC single point with band energies (12 atoms, 3×3×3 k-mesh, bands at 11 k-points, with a search for the band edges over many further k-points): 4.6 min on 4 vCPUs (Intel Xeon).", "Together these used 35 vCPU-minutes."]}}